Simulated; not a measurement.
{"molecule": "CFCl2I", "what": "The cross section and rate for the ionisation of dichlorofluoroiodomethane by electrons, with its polarisability, in the gas", "formula": "CCl2FI", "about": "Each species is calculated as one molecule in vacuum, in its lowest form found. Molecules are chosen to fill series, and some have never been made.", "series": ["The ions of CCl2IX, in the gas", "The ions of CFIX2, in the gas", "The ions of CFCl2X, in the gas", "The ions of CFClₙI, in the gas"], "method": {"structure": "The lowest form found of the neutral, a singlet, from starts that the learned potential OrbMol-v2 proposed. It was relaxed in ωB97X-D3(BJ), in PySCF.", "cross_section": "The binary-encounter-Bethe (BEB) model of Kim and Rudd (Phys. Rev. A 50, 3954), a formula with no fitted constant, on the binding and kinetic energies of Hartree–Fock orbitals from PySCF 2.15.1. Those are in def2-TZVP. The level with the largest share (92%) of the orbital that ωB97X-D3(BJ)'s ion lacks is moved to ωB97M-V's vertical ionisation energy, as is any that lies above that, and the others keep Hartree–Fock's energies, which are often too deep. The rates depend strongly on those levels, so they're rougher than the peak. It's the total over all the ions that a collision gives, but leaves out excitation followed by autoionisation. Orbitals of like energies are listed together. Atoms beyond Ne have that basis uncontracted, and SBKJC core potentials, after Huo and Kim (Chem. Phys. Lett. 319, 576). Ionisation from those cores is left out.", "on_G₀W₀'s_levels": "The same sum, on ωB97X-D3(BJ)'s orbitals in that basis, with their binding energies from PySCF's G₀W₀ (density-fitted, by analytic continuation), and with no level moved. Each estimates a band of the photoelectron spectrum, without spin–orbit coupling, though beyond about 20 eV a real band often breaks up into satellites. Levels that DFT puts deeper than 40 eV only keep DFT's energies, and are marked so. A level's make-up is Löwdin's, in the free atoms' orbitals.", "dipole_and_polarisability": "ωB97M-V without its VV10 term, in PySCF, with all electrons in x2c-TZVPPall and diffuse functions. The polarisability is the electronic part alone, from the dipole in small static fields."}, "checks_against_measurements": ["On 13 measured peak cross sections of main-group molecules (etchants, CO2 and halides of Si, Ga, Ge and Sn), BEB on Hartree–Fock's levels is off by a mean of 1.54 Å² (20.6%), and it misses the limits that were set beforehand (20% in values, 50% in their differences, and 85% of those with the right sign). Its mean signed error is -9.8%, and its largest is 3.71 Å². Its differences between related molecules are 38% off, and 10 of the 11 that are clearly not zero have the right sign. On those 13, BEB on G₀W₀'s levels is off by 22.7%, and misses the limits too. On 7 more (alcohols, oxides of nitrogen and C2H2), which are too few to judge, the two are off by 12.5% and 20.6%, or 16.1% and 19.5% with a rough value for SiMe4.", "The rates, and the cross sections away from the peak, aren't checked.", "On 240 measured photoelectron bands up to 20 eV, of 50 small closed-shell molecules with no metal (matched in order), G₀W₀ is off by a mean of 0.24 eV (1.6%) and at most 1.0 eV, which passes the limit of 3% that was set beforehand. On 58 measured first bands of closed shells, many with heavy atoms, G₀W₀ is off by a mean of 0.15 eV (1.3%) and at most 0.5 eV, which passes the limit of 3% that was set beforehand. Radicals' aren't checked.", "On 16 measured polarisabilities (of hydrides, halides, three metallocenes and OsO4), ωB97M-V is off by a mean of 0.31 Å³ (3.6%), which passes the limit of 6% that was set beforehand, as do its trends. It had no case like this one, so this counts as unchecked."], "vertical_ionisation_energy_eV": {"ωB97M-V": 9.97, "PBE0-D3(BJ)": 9.86, "r²SCAN-D4": 9.73, "B2GP-PLYP-D3(BJ)": 9.97, "CCSD(T)": 10.04}, "Hartree–Fock_orbitals_[binding_eV,kinetic_eV,electrons]": [[10.7, 15.4, 2, "moved to the ionisation energy"], [10.8, 15.2, 2], [12.5, 27.7, 2], [12.8, 26.1, 2], [13.5, 26.0, 2], [14.0, 27.6, 2], [15.6, 32.6, 2], [16.1, 43.6, 2], [19.6, 44.9, 2], [20.5, 68.0, 4], [23.7, 51.8, 2], [26.3, 23.6, 2], [30.8, 16.6, 2], [33.1, 24.2, 2], [45.8, 98.8, 2], [313.0, 436.6, 2], [717.1, 1013.4, 2]], "BEB_cross_section_Å²": {"10 eV": 0.00469, "12 eV": 0.587, "15 eV": 2.14, "20 eV": 5.03, "30 eV": 9.05, "50 eV": 12.3, "70 eV": 12.9, "100 eV": 12.5, "200 eV": 9.84, "500 eV": 5.75, "1000 eV": 3.48}, "its_peak": {"eV": 72, "Å²": 12.9}, "BEB_rate_coefficient_for_Maxwellian_electrons_m³_per_s": {"kT = 2 eV": {"value": 3.4e-16, "with_the_methods'_highest_and_lowest_ionisation_energies": [3.3e-16, 3.7e-16]}, "kT = 3 eV": {"value": 2.8e-15, "with_the_methods'_highest_and_lowest_ionisation_energies": [2.8e-15, 2.9e-15]}, "kT = 5 eV": {"value": 1.8e-14, "with_the_methods'_highest_and_lowest_ionisation_energies": [1.8e-14, 1.9e-14]}, "kT = 10 eV": {"value": 9.2e-14, "with_the_methods'_highest_and_lowest_ionisation_energies": [9.2e-14, 9.4e-14]}}, "on_G₀W₀'s_levels": {"G₀W₀_levels_[binding_eV,kinetic_eV,electrons,make-up]": [[10.4, 16.4, 4, "88% I 5p"], [12.0, 28.1, 4, "76% Cl 3p"], [12.6, 27.5, 2, "87% Cl 3p"], [13.2, 29.6, 2, "87% Cl 3p"], [14.4, 44.0, 2, "44% Cl 3p, 31% F 2p"], [14.8, 56.6, 2, "45% F 2p, 42% Cl 3p"], [17.6, 55.0, 2, "51% F 2p"], [18.1, 50.9, 4, "38% F 2p, 27% Cl 3p"], [21.2, 55.6, 2, "38% F 2p"], [23.0, 18.4, 2, "58% I 5s"], [26.1, 16.8, 2, "78% Cl 3s, 21% C 2p"], [28.3, 25.7, 2, "55% Cl 3s, 21% C 2s"], [39.2, 97.6, 2, "75% F 2s"], [286.5, 436.1, 2, "100% C 1s", "DFT's"], [675.3, 1012.8, 2, "100% F 1s", "DFT's"]], "BEB_cross_section_Å²": {"12 eV": 0.575, "15 eV": 2.46, "20 eV": 5.66, "30 eV": 10.1, "50 eV": 13.6, "70 eV": 14.3, "100 eV": 13.7, "200 eV": 10.8, "500 eV": 6.27, "1000 eV": 3.79}, "its_peak": {"eV": 71, "Å²": 14.3}, "BEB_rate_coefficient_for_Maxwellian_electrons_m³_per_s": {"kT = 2 eV": 3.7e-16, "kT = 3 eV": 3.1e-15, "kT = 5 eV": 2e-14, "kT = 10 eV": 1e-13}, "agreement": "Its first level, at 10.30 eV, is 1% above ωB97M-V's vertical ionisation energy without its spin–orbit shift. Its peak is 10% above that on Hartree–Fock's levels, and its rate at kT = 3 eV is 11% above theirs."}, "in_ωB97M-V": {"dipole_moment_D": 0.74, "mean_polarisability_Å³": 11.4}, "atoms_in_ωB97X-D3(BJ)_Å": "C 0.000 0.000 0.000; F -0.980 -0.037 -0.922; Cl -0.598 0.859 1.410; Cl 1.379 0.840 -0.689; I 0.524 -2.003 0.511", "run_times": ["ωB97X-D3(BJ) relaxations of a neutral species, with its vibrations, and its single points in four functionals and with spin–orbit coupling, and its ions at that structure, its Hartree–Fock orbitals and its dipole in small fields, in PySCF (5 atoms): 349 s on 4 vCPUs (AMD EPYC).", "ωB97X-D3(BJ) single points of a neutral and its cation, with the neutral's Hartree–Fock orbitals and G0W0 levels, in PySCF (5 atoms): 53 s on 4 vCPUs (AMD EPYC)."]}